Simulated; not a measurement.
{"what": "The passage of one Sn atom through monolayer 1H-MoSe₂ with one Se vacancy in the upper face.", "series": ["Metals through monolayer 1H-MoSe₂ with one Se vacancy in the upper face (the metal changes)", "Sn through openings in monolayer 1H-MoSe₂ (the opening changes)", "Sn through sheets with one chalcogen vacancy in the upper face (the sheet changes)"], "method": "Plane-wave PAW DFT in our DFT code, with a smooth cutoff about 450 eV, Gaussian smearing of 0.01 eV, a dipole correction and a search for lower electronic states at each minimum and top. Structures, and every value that names no other method, are from r²SCAN+rVV10 on Γ alone, at its own lattice constant. The values of HSE06+rVV10, rev-vdW-DF2, RPBE are single points at those structures, and not their own minima or saddles. HSE06's rVV10 has our DFT code's own fitted damping. RPBE has no dispersion. Each value under energies includes the change that r²SCAN+rVV10 gave on a Γ-centred 3×3 k-mesh. The periodic cell is neutral, with one guest, and the sheet free-standing, with no substrate, metal film or field. Energies are static, with no zero-point or thermal terms, and with collinear spin and no spin–orbit coupling.", "search": "The learned potential PET-MAD-S 1.6 proposed the structures: it dropped the atom on up to ten spots of each face (or of one, where they're alike) and put it at 16 random places in the sheet, all within 2.5 Å of the defect's middle, and relaxed 12 ways through, of which 2 had their minima relaxed in DFT. The minima and tops given here were then relaxed in r²SCAN+rVV10, with every atom free and the cell fixed, the tops by a climbing elastic band. The atom was also dropped into the widest channel in r²SCAN+rVV10 itself. The path is the lowest over all those hops, which may be joined through copies by symmetry. Hops that looked far lower than the highest weren't climbed. No path was tried on which the atom stays behind in place of one of the sheet's, so a lower route may exist.", "lab_check": "The barriers are unchecked, as we found no measured one for a metal's passage through a known opening. Against related measurements, mostly on supported sheets or bulk crystals, r²SCAN+rVV10 missed two of our marks. Taking a top under the free atom's energy plus 0.3 eV as passable, it gave 4 of 5 reported outcomes (3 of them inferred with DFT's help), but not the only one that was blocked, Au at bilayer silica. For K on graphene it gave a binding 46% (0.46 eV) stronger, and a height just over 7% lower, than those on graphite, against marks of 25% and 7%. It met our marks on 6 bond lengths in graphene's holes (1.2% off on average; 4 are EXAFS fits of N-doped carbon powders) and on adatoms' sites and magnetism (5 of 6 right, but not Co's site).", "known_errors": "The search can miss a lower path or minimum. A second one, with other random starts and twice the effort, moved 5 of 58 random cases' barriers by over 0.1 eV: one down by 0.4 eV (53%), and four up by 8 to 14%. Another learned potential led DFT to a barrier over 0.1 eV lower in 2 of 27 (by 4 to 5%), and to such a deeper minimum in 1 of 28 (by 7% of its binding). Cells about twice as large moved 10 barriers by 0.05 eV on average (1.5% of their mean, but 45% of the smallest), and their binding energies by up to 7%, though the cases that depend most on the k-mesh weren't among them. In 4 cases VASP, on the same structures, differed by up to 0.02 eV in the barrier (at most 8%) and up to 0.13 eV in the binding energy (29% of that one).", "definitions": "A minimum counts if the guest has pulled none of the sheet's atoms from its place and lies within 3.3 Å of the defect's axis, or else only where no other was found. A landing is the lowest such one that an atom dropped from that side relaxed into, which can lie within the sheet, or at which the proposed paths stopped at over 2.2 Å from the middle on that side, if the way from there has the same top. A barrier is the path's top over that landing, so it leaves out the energy to get away again afterwards. The binding energy is the free atom's and the empty sheet's, less that of the deepest minimum that counts, which needn't lie on the path. A height is over the sheet's middle plane, as that lies about the atom. The solid metal is β-Sn.", "empty_sheet": {"cell": "Mo27Se53", "unstrained_lattice_constant_A": 3.304, "faces_are_alike": false, "widest_straight_channel_radius_to_the_nuclei_A": 1.83, "cell_moment_muB": {"r²SCAN+rVV10": 0.0, "HSE06+rVV10": 0.0, "rev-vdW-DF2": 0.0, "RPBE": 0.0}, "highest_filled_and_lowest_empty_level_from_the_upper_vacuum_eV": {"r²SCAN+rVV10": [-5.6, -4.42], "HSE06+rVV10": [-5.84, -4.23]}, "about": "This is the lowest form that was found from starts near the plain cut. One whose atoms have hopped to other sites could be lower.", "largest_move_as_the_opening_relaxed_A": 0.16}, "free_atom_moment_muB": {"r²SCAN+rVV10": 2.0, "HSE06+rVV10": 2.0, "rev-vdW-DF2": 2.0, "RPBE": 2.0}, "outcome": "In r²SCAN+rVV10 the cell's moment is 2 μB at the upper landing and 0 at the top, so the barrier assumes that the spin changes freely on the way.", "energies": {"barrier_from_above_eV": {"r²SCAN+rVV10": 5.84, "HSE06+rVV10": 6.09, "rev-vdW-DF2": 5.67, "RPBE": 5.62}, "barrier_from_below_eV": {"r²SCAN+rVV10": 3.68, "HSE06+rVV10": 3.91, "rev-vdW-DF2": 3.42, "RPBE": 3.54}, "binding_energy_eV": {"r²SCAN+rVV10": 3.55, "HSE06+rVV10": 3.95, "rev-vdW-DF2": 3.4, "RPBE": 2.58}, "top_over_the_free_atom_eV": {"r²SCAN+rVV10": 2.29, "HSE06+rVV10": 2.14, "rev-vdW-DF2": 2.27, "RPBE": 3.05}, "deepest_minimum_over_the_solid_metal_eV": {"r²SCAN+rVV10": -0.16}, "top_over_the_solid_metal_eV": {"r²SCAN+rVV10": 5.68}, "deepest_minimum_over_an_adatom_on_the_perfect_sheet_eV": {"r²SCAN+rVV10": -2.43, "HSE06+rVV10": -2.84, "rev-vdW-DF2": -2.29, "RPBE": -1.99}, "top_over_an_adatom_on_the_perfect_sheet_eV": {"r²SCAN+rVV10": 3.41, "HSE06+rVV10": 3.25, "rev-vdW-DF2": 3.38, "RPBE": 3.63}}, "agreement": {"barrier_from_above": "The 4 functionals span 0.47 eV (8% of r²SCAN+rVV10's value), and agree on the sign.", "binding_energy": "The 4 functionals span 1.37 eV (39% of r²SCAN+rVV10's value), and agree on the sign.", "top_over_the_free_atom": "The 4 functionals span 0.91 eV (40% of r²SCAN+rVV10's value), and agree on the sign."}, "rates": {"about": "log₁₀ of the passages a second of an atom at the upper landing, by Arrhenius's law with an assumed, and not calculated, attempt frequency of 10¹³ per second. It leaves out getting away on the far side, and the atom's leaving by easier ways.", "at_100_C": {"r²SCAN+rVV10": -65.9, "HSE06+rVV10": -69.3, "rev-vdW-DF2": -63.6, "RPBE": -62.9, "spread_in_decades": 6.3}, "at_400_C": {"r²SCAN+rVV10": -30.7, "HSE06+rVV10": -32.6, "rev-vdW-DF2": -29.5, "RPBE": -29.1, "spread_in_decades": 3.5}}, "landing_from_above": {"height_A": 2.3, "nearest_neighbours_A": {"Mo": [2.97, 2.97, 2.97]}, "guest_hirshfeld_moment_muB": 0.23, "guest_bader_charge_e": 0.39, "largest_move_of_a_sheet_atom_A": 0.08, "cell_moment_muB": {"r²SCAN+rVV10": 2.0, "HSE06+rVV10": 2.0, "rev-vdW-DF2": 2.0, "RPBE": 2.0}, "highest_filled_and_lowest_empty_level_from_the_upper_vacuum_eV": {"r²SCAN+rVV10": [-5.34, -4.7], "HSE06+rVV10": [-5.66, -4.54]}}, "landing_from_below": {"height_A": -3.34, "nearest_neighbours_A": {"Se": [2.68, 2.7, 2.7], "Mo": [3.27]}, "guest_hirshfeld_moment_muB": 0.01, "guest_bader_charge_e": 0.91, "largest_move_of_a_sheet_atom_A": 0.2, "cell_moment_muB": {"r²SCAN+rVV10": 2.0, "HSE06+rVV10": 2.0, "rev-vdW-DF2": 2.0, "RPBE": 2.0}, "highest_filled_and_lowest_empty_level_from_the_upper_vacuum_eV": {"r²SCAN+rVV10": [-4.88, -4.24], "HSE06+rVV10": [-5.34, -4.11]}}, "top_of_the_path": {"height_A": 0.87, "nearest_neighbours_A": {"Mo": [2.56, 2.58, 2.87], "Se": [2.73, 2.79]}, "guest_hirshfeld_moment_muB": 0.08, "guest_bader_charge_e": 0.37, "sheet_bonds_opened": ["Mo–Se from 2.51 to 4.06 Å", "Mo–Se from 2.49 to 4.12 Å", "Mo–Se from 2.52 to 3.31 Å", "Mo–Se from 2.51 to 4.47 Å"], "sheet_bonds_made": ["Mo–Se from 4.05 to 2.59 Å"], "largest_move_of_a_sheet_atom_A": 2.18, "cell_moment_muB": {"r²SCAN+rVV10": 0.0, "HSE06+rVV10": 0.0, "rev-vdW-DF2": 2.0, "RPBE": 2.0}, "highest_filled_and_lowest_empty_level_from_the_upper_vacuum_eV": {"r²SCAN+rVV10": [-5.22, -4.87], "HSE06+rVV10": [-5.47, -4.89]}, "energy_of_bending_the_sheet_alone_eV": 7.09}, "path": {"about": "From above to below, in r²SCAN+rVV10, without the finer mesh. Energies count from the landing from above, and the images' include the smearing's entropy.", "steps": [{"minimum_eV": 0.0, "height_A": 2.3, "nearest_neighbours_A": {"Mo": [2.97, 2.97, 2.97]}}, {"hop": "climbed", "top_eV": 5.79, "images_height_A": [2.3, 2.41, 2.32, 1.92, 1.42, 0.87, 0.23, -0.29, -0.6], "images_eV": [0.0, 1.06, 3.68, 4.66, 5.25, 5.79, 5.59, 5.37, 5.28], "images_cell_moment_muB": [2.0, 0.0, 0.0, 0.0, 0.0, 0.0, 0.0, 0.0, 0.0]}, {"minimum_eV": 5.28, "height_A": -0.6, "nearest_neighbours_A": {"Se": [2.5, 2.59], "Mo": [2.63, 2.69, 2.9, 3.0]}}, {"hop": "climbed", "top_eV": 5.7, "images_height_A": [-0.6, -0.76, -0.91, -1.01, -1.14, -1.33], "images_eV": [5.28, 5.33, 5.47, 5.7, 5.21, 5.05], "images_cell_moment_muB": [0.0, 0.0, 0.0, 0.0, 0.0, 0.0]}, {"minimum_eV": 5.05, "height_A": -1.33, "nearest_neighbours_A": {"Se": [2.44, 2.45], "Mo": [2.56, 2.83, 2.98]}}, {"hop": "climbed", "top_eV": 5.57, "images_height_A": [-1.33, -1.56, -2.04, -2.58, -3.0, -3.23, -3.34], "images_eV": [5.05, 5.17, 5.57, 4.87, 3.55, 2.49, 2.16], "images_cell_moment_muB": [0.0, 0.0, 2.0, 2.0, 2.0, 2.0, 2.0]}, {"minimum_eV": 2.16, "height_A": -3.34, "nearest_neighbours_A": {"Se": [2.68, 2.7, 2.7], "Mo": [3.27]}}], "crosses_this_far_from_the_axis_A": 1.1, "higher_paths_tops_eV": [5.97]}, "structures": {"about": "Cartesian positions in Å, from r²SCAN+rVV10, of the guest and of 24 of the sheet's atoms about its way.", "cell": [[14.866, 8.583, 0.0], [-14.866, 8.583, 0.0], [0.0, 0.0, 17.0]], "empty": ["Mo 3.26 -1.88 -0.04", "Mo 1.57 0.90 -0.10", "Se 3.19 0.00 1.62", "Se 3.29 0.02 -1.70", "Mo 4.93 0.95 0.00", "Mo -1.57 0.90 -0.10", "Se 0.00 0.00 -1.81", "Mo -3.29 3.79 0.00", "Se -1.60 2.76 1.62", "Se -1.66 2.84 -1.70", "Mo 0.00 3.77 -0.04", "Se 1.60 2.76 1.62", "Se 1.66 2.84 -1.70", "Mo -1.64 -4.75 0.00", "Mo -3.26 -1.88 -0.04", "Se -1.59 -2.76 1.62", "Se -1.63 -2.86 -1.70", "Mo 1.64 -4.75 0.00", "Mo 0.00 -1.81 -0.10", "Se 1.59 -2.76 1.62", "Se 1.63 -2.86 -1.70", "Mo -4.93 0.95 0.00", "Se -3.19 0.00 1.62", "Se -3.29 0.02 -1.70"], "landing_from_above": ["Sn 0.00 0.00 2.24", "Mo 3.29 -1.90 -0.02", "Mo 1.62 0.94 -0.07", "Se 3.25 0.00 1.64", "Se 3.31 0.00 -1.69", "Mo 4.94 0.95 0.00", "Mo -1.62 0.94 -0.07", "Se 0.00 0.00 -1.73", "Mo -3.29 3.81 0.00", "Se -1.62 2.81 1.64", "Se -1.66 2.87 -1.69", "Mo 0.00 3.79 -0.02", "Se 1.62 2.81 1.64", "Se 1.66 2.87 -1.69", "Mo -1.65 -4.76 0.00", "Mo -3.29 -1.90 -0.02", "Se -1.63 -2.81 1.64", "Se -1.66 -2.87 -1.69", "Mo 1.65 -4.76 0.00", "Mo 0.00 -1.88 -0.07", "Se 1.63 -2.81 1.64", "Se 1.66 -2.87 -1.69", "Mo -4.94 0.95 0.00", "Se -3.25 0.00 1.64", "Se -3.31 0.00 -1.69"], "landing_from_below": ["Sn 0.00 -1.91 -3.52", "Mo 3.33 -1.86 -0.07", "Mo 1.69 0.92 -0.15", "Se 3.22 0.00 1.61", "Se 3.39 0.02 -1.75", "Mo 4.96 0.95 0.00", "Mo -1.69 0.92 -0.15", "Se 0.00 0.13 -1.79", "Mo -3.30 3.80 0.02", "Se -1.61 2.74 1.61", "Se -1.68 2.90 -1.70", "Mo 0.00 3.79 -0.02", "Se 1.61 2.74 1.61", "Se 1.68 2.90 -1.70", "Mo -1.63 -4.77 -0.04", "Mo -3.33 -1.86 -0.07", "Se -1.57 -2.74 1.52", "Se -1.79 -2.94 -1.79", "Mo 1.63 -4.77 -0.04", "Mo 0.00 -1.89 -0.26", "Se 1.57 -2.74 1.52", "Se 1.79 -2.94 -1.79", "Mo -4.96 0.95 0.00", "Se -3.22 0.00 1.61", "Se -3.39 0.02 -1.75"], "top_of_the_path": ["Sn -0.45 -0.54 0.96", "Mo 3.56 -1.78 -0.12", "Mo 1.73 0.98 -0.13", "Se 3.14 -0.03 1.76", "Se 3.33 0.04 -1.82", "Mo 4.91 0.92 -0.04", "Mo -1.91 1.17 -0.26", "Se -0.06 0.11 -1.72", "Mo -3.33 3.89 -0.15", "Se -1.72 2.90 1.52", "Se -1.70 3.02 -1.89", "Mo -0.04 3.81 -0.12", "Se 1.58 2.82 1.56", "Se 1.67 2.89 -1.76", "Mo -1.70 -4.79 0.08", "Mo -3.32 -1.87 -0.06", "Se -1.60 -2.89 1.74", "Se -1.66 -2.89 -1.59", "Mo 1.68 -4.87 0.28", "Mo 1.59 -2.07 1.37", "Se 1.80 -3.68 3.01", "Se 1.40 -2.75 -0.99", "Mo -5.04 0.97 -0.13", "Se -3.40 0.09 1.54", "Se -3.44 -0.03 -1.83"]}, "run_times": ["relaxation with r²SCAN+rVV10 in our DFT code (3 atoms): 7 s on 8 vCPUs (AMD EPYC).", "starting structures, relaxed by the learned potential PET-MAD-S 1.6 (80 atoms): 46 s on 4 vCPUs (AMD EPYC).", "r²SCAN+rVV10 relaxations in our DFT code, with searches for lower electronic states, 22 runs (80 to 81 atoms): 147 to 1,136 s each on 16 vCPUs (AMD EPYC).", "a search for resting places and paths, by the learned potential PET-MAD-S 1.6 (81 atoms): 916 s on 8 vCPUs (Intel Xeon).", "r²SCAN+rVV10 climbing elastic band in our DFT code, with a search for lower electronic states at its top, 4 runs (81 atoms): 1,644 to 2,542 s each on 16 vCPUs (AMD EPYC).", "single points in our DFT code, with searches for lower electronic states, by r²SCAN+rVV10, rev-vdW-DF2, RPBE, 5 runs (1 to 81 atoms): 136 to 1,442 s each on 16 vCPUs (AMD EPYC).", "HSE06+rVV10 single point in our DFT code, started from r²SCAN+rVV10's, with searches for lower electronic states, 4 runs (1 to 81 atoms): 23 to 87 s each on one H200.", "single points in our DFT code, with searches for lower electronic states, by r²SCAN+rVV10 (80 atoms): 591 s on 16 vCPUs (AMD EPYC).", "HSE06+rVV10 single point in our DFT code, started from r²SCAN+rVV10's, with searches for lower electronic states (80 atoms): 50 s on one H100.", "r²SCAN+rVV10 relaxation of the solid metal in our DFT code (2 atoms): 20 s on 8 vCPUs (AMD EPYC)."]}